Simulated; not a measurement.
{"formula": "Sr3CoRu2O9", "space_group": "P-3m1", "property": "band gap", "method": {"name": "HSE06, without phonons or spin–orbit coupling", "program": "dft", "known_error": "In our tests on 44 magnetic insulators of 3d metals, HSE06 missed the measured gap, mostly an edge of absorption, by 0.7 eV on average, and was usually too wide."}, "notes": ["Whether the gap is direct is judged in the zone of the magnetic cell, which is twice as large as the crystal's primitive cell and folds its bands.", "An atomic sphere holds only a third to three quarters of a 4d or 5d ion's spin.", "The remaining notes are on the crystal's structure and ground state.", "r²SCAN+U can choose the wrong magnetic order, or give one to a crystal that really has none."], "caution": "Some of these results are doubtful; see the notes after them.", "values": {"band_gap_eV": 1.56, "gap_type": "indirect", "least_direct_gap_eV": 1.83, "sizes_of_the_largest_moments_within_atomic_spheres_μB": {"Co": 2.64, "Ru": 1.56, "O": 0.18}}, "structure": {"cell": {"a": 5.566, "c": 6.826}, "sites": [["Sr", "1a", 0, 0, 0], ["Sr", "2d", "1/3", "2/3", 0.3393], ["Co", "1b", 0, 0, 0.5], ["Ru", "2d", "1/3", "2/3", 0.8303], ["O", "3e", 0.5, 0, 0], ["O", "6i", 0.171, 0.829, 0.6729]], "relaxed_in": "r²SCAN+U (U = 2.3 eV on Co)", "starting_structure": "a calculated one from the Alexandria database"}, "ground_state": {"method": "r²SCAN+U", "program": "dft", "energy_above_hull_meV_per_atom": 0, "band_gap_eV": 0.94, "magnetic_order": "antiferromagnetic"}, "notes_on_the_results": {"notes": ["HSE06 can hold up moments and open a false gap in a compound of a 4d or 5d metal that is really a metal, as many ruthenates and molybdates are.", "The remaining notes are on the crystal's structure and ground state.", "The ground state leaves out spin–orbit coupling, which is strong on Ru, and can change or remove the moments, and with them the order and any gap."]}, "run_times": {"this_property": ["HSE06 single point with band energies (30 atoms, 30 k-points, bands at 5 k-points, spin-polarised): 3.0 min on 16 vCPUs (AMD EPYC)."]}}